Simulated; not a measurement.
{"formula": "Ti2Co3Sn", "space_group": "P-3m1", "property": "Bader charges", "method": {"name": "r²SCAN, with Bader's analysis of the density", "program": "our DFT code", "known_error": "In our tests on over 100 crystals, our DFT code's and VASP's mean charges of an element differed by 0.01 e in the median, and by about 0.3 e at most, in perchlorates, where our DFT code's match a calculation with all the electrons."}, "notes": ["Sites are numbered by element in the order of the structure's list, and are given only where an element's atoms differ by 0.05 e or more.", "A Bader charge is not an oxidation state: in a salt it's usually smaller, and in an alloy it also counts how the atoms share the space.", "Our own script averages the atoms' charges, and gives any maximum of the density on a bond between two like atoms of a non-metal or metalloid to those atoms.", "Electrons between the atoms, as in an electride, count as an atom's unless the density has a maximum there.", "The values leave out spin–orbit coupling.", "The remaining notes are on the crystal's structure and ground state.", "r²SCAN can give a metal moments that are too large, or that the real one lacks, and can choose the wrong order."], "structure": {"cell": {"a": 4.257, "c": 10.508}, "sites": [["Ti", "1a", 0, 0, 0], ["Ti", "1b", 0, 0, 0.5], ["Ti", "2d", "1/3", "2/3", 0.1681], ["Co", "2c", 0, 0, 0.2395], ["Co", "2d", "1/3", "2/3", 0.4184], ["Co", "2d", "1/3", "2/3", 0.9246], ["Sn", "2d", "1/3", "2/3", 0.6683]], "relaxed_in": "r²SCAN", "starting_structure": "a calculated one from the Alexandria database"}, "values": {"mean_charges_e": {"Ti": 1.35, "Co": -0.86, "Sn": -0.11}, "charges_of_unlike_sites_e": {"Co1": -0.91, "Co2": -0.66, "Co3": -1.01}, "mean_basin_volumes_Å3": {"Ti": 9.8, "Co": 15.0, "Sn": 17.8}}, "ground_state": {"method": "r²SCAN", "program": "our DFT code", "energy_above_hull_meV_per_atom": 0, "magnetic_order": "ferromagnetic"}, "run_times": {"this_property": ["Our DFT code, r²SCAN single point with Bader charges (12 atoms, 576 k-points, spin-polarised): 33 s on 16 vCPUs (AMD EPYC)."]}}